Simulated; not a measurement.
{"material": "Ti₃Sb on H-terminated diamond(001)", "family": "contacts to diamond", "design": {"semiconductor": "diamond", "face": "(001)", "contact": "Ti3Sb", "termination": "H"}, "name": "Ti₃Sb on H-terminated diamond(001)", "semiconductor": "diamond", "semiconductor_face": "(001)", "contact": "Ti3Sb", "contact_structure": "relaxed from COD 1531827", "contact_space_group": "Pm-3n", "spin": "none, so any magnetic order is left out", "terminating_element": "H", "segregated_element": null, "method": "Periodic cells of alternating semiconductor and contact, each with two interfaces and its own orientation of the contact, which takes the strain. The learned potential PET-MAD chose each cell's endings and arrangement. Our DFT code then relaxed all but the semiconductor's middle in r²SCAN (PAW, 480 eV). A barrier joins r²SCAN's Fermi level to the bulk's HSE06 band edges through the electrostatic potential in that middle, with spin–orbit coupling in the valence edge. It and the interface energy are means of the cell's two interfaces. The interface energy is against the bulk semiconductor and the strained contact, whose strain energy is the learned potential's, at the chemical potentials given, which are in the middle of any range that is left free, and against the pure element for any added atoms. That with no reservoir has each cell at the potentials that favour it least, of those that the two crystals allow. A relaxation has settled once its forces are under 0.12 eV/Å and the next step promises under 0.03 eV, or once they are under 0.35 eV/Å and two steps have gained under 0.03 eV.", "check_against_measurements": {"summary": "This method failed its comparison with measurements on such contacts. Against published hole barriers of 38 contacts on bare or terminated diamond, it was 0.62 eV off (root mean square), and 0.31 eV too high on average. The difference between two contacts or terminations was 0.66 eV off, which ties with the 0.67 eV of predicting none. Compounds and interface energies are unchecked. That comparison came before terminated faces were made to keep their order, and a rerun of most of those cases was no better. The calculated gap is 5.30 eV, against a measured 5.47 (as quoted by Baumann and Nemanich, Journal of Applied Physics 83, 2072, 1998). So these values are this method's, and aren't known to be a real contact's.", "properties": {}}, "notes": ["with one cell, the barrier is that of the arrangement found, and another search could give a different one", "every interface is clean and at 0 K; the search lets the outer 3 to 4 Å of each crystal mix, which for a reactive metal can take up most or all of the contact, as that may be only 11 Å thick", "the search is short and can miss the lowest arrangement, and the barriers have no image lowering or band bending", "the k-mesh is shifted to leave out the zone's centre, so states at a band's very edge aren't sampled; a negative barrier means that the Fermi level lies in the band, and its size is rough", "VASP supplied the band edges' small steps from the k-mesh to the true extrema, and the spin–orbit shift", "each face has one terminating atom for each of its outer atoms, and the search favoured arrangements that keep that layer on it under the contact"], "caution": "Some of these results are doubtful; see the notes after them.", "electron_barrier_eV": 4.89, "hole_barrier_eV": 0.4, "hse06_band_gap_eV": 5.3, "interface_energy_J_per_m2": 0.69, "interface_energy_with_no_reservoir_J_per_m2": 1.05, "values_are": "means over the cells", "cells_without_a_result": 0, "barrier_standard_error_eV": 0.14, "barrier_standard_error_is": "from the 0.14 eV by which such a contact's cells usually scatter", "chemical_potentials_against_the_elements_eV": {"C": 0.0, "Ti": -0.29, "Sb": -0.87}, "cells": [{"contact_face": "(110)", "contact_strains_percent": [2.7, -3.2], "area_angstrom2": 38.0, "formula": "C132H12Sb8Ti18", "electron_barrier_eV": 4.89, "hole_barrier_eV": 0.4, "interface_energy_J_per_m2": 0.69, "k_mesh": [6, 4, 1], "largest_force_eV_per_angstrom": 0.311, "relaxation_settled": true, "thickest_mixed_layer_angstrom": 0.0, "contact_atoms": 26, "contact_atoms_over_3.6_angstrom_from_the_semiconductors": 26, "structure_from_the_learned_potential": {"lattice_angstrom": [[5.035, 0.0, 0.0], [0.0, 7.553, 0.0], [-2.425, 0.395, 37.693]], "species": ["Ti", "Ti", "Ti", "Ti", "Ti", "Ti", "Sb", "Sb", "H", "H", "H", "H", "H", "H", "C", "C", "C", "C", "C", "C", "C", "C", "C", "C", "C", "C", "C", "C", "C", "C", "C", "C", "C", "C", "C", "C", "C", "C", "C", "C", "C", "C", "C", "C", "C", "C", "C", "C", "C", "C", "C", "C", "C", "C", "C", "C", "C", "C", "C", "C", "C", "C", "C", "C", "C", "C", "C", "C", "C", "C", "C", "C", "C", "C", "C", "C", "C", "C", "C", "C", "C", "C", "C", "C", "C", "C", "C", "C", "C", "C", "C", "C", "C", "C", "C", "C", "C", "C", "C", "C", "C", "C", "C", "C", "C", "C", "C", "C", "C", "C", "C", "C", "C", "C", "C", "C", "C", "C", "C", "C", "C", "C", "C", "C", "C", "C", "C", "C", "C", "C", "C", "C", "C", "C", "C", "C", "C", "C", "C", "C", "C", "C", "C", "C", "C", "C", "H", "H", "H", "H", "H", "H", "Sb", "Sb", "Ti", "Ti", "Ti", "Ti", "Ti", "Ti", "Sb", "Sb", "Ti", "Ti", "Ti", "Ti", "Ti", "Ti", "Sb", "Sb"], "cartesian_positions_angstrom": [[4.985, 5.074, -15.671], [2.474, 3.346, -15.666], [3.733, 0.432, -14.713], [1.214, 0.432, -14.711], [2.476, 5.226, -13.811], [4.995, 3.199, -13.804], [4.995, 6.016, -12.964], [2.48, 2.401, -12.958], [3.79, 1.265, -9.826], [3.799, 6.295, -9.835], [1.239, 6.292, -9.83], [3.796, 3.778, -9.828], [1.247, 1.261, -9.826], [1.24, 3.776, -9.833], [4.23, 1.261, -8.827], [0.811, 6.293, -8.827], [4.227, 3.778, -8.826], [4.23, 6.298, -8.831], [0.813, 1.258, -8.826], [0.81, 3.778, -8.83], [1.164, 5.038, -8.014], [3.873, 2.518, -8.016], [3.873, 5.04, -8.018], [3.872, 0.002, -8.017], [1.163, 2.519, -8.016], [1.166, -0.002, -8.015], [2.519, 0.005, -7.205], [2.517, 2.519, -7.206], [2.52, 5.038, -7.206], [5.035, -0.0, -7.026], [5.035, 5.037, -7.025], [0.001, 2.519, -7.026], [2.52, 6.298, -6.279], [2.517, 3.78, -6.28], [2.521, 1.263, -6.276], [0.006, 6.294, -6.174], [5.034, 3.777, -6.177], [5.037, 1.26, -6.176], [1.27, 3.773, -5.339], [1.275, 6.293, -5.333], [3.768, 6.292, -5.338], [3.764, 3.774, -5.339], [1.272, 1.259, -5.336], [3.767, 1.254, -5.335], [1.273, 5.031, -4.448], [1.272, 2.516, -4.447], [3.763, 2.516, -4.449], [3.763, 5.034, -4.449], [1.274, 0.0, -4.447], [3.763, 7.548, -4.446], [2.518, 0.0, -3.561], [2.518, 2.518, -3.561], [2.518, 5.036, -3.561], [0.0, 0.0, -3.561], [0.0, 2.518, -3.561], [0.0, 5.036, -3.561], [2.518, 1.259, -2.67], [2.518, 3.777, -2.67], [2.518, 6.294, -2.67], [0.0, 1.259, -2.67], [0.0, 3.777, -2.67], [5.036, 6.294, -2.67], [3.777, 6.294, -1.78], [3.777, 1.259, -1.78], [3.777, 3.777, -1.78], [1.259, 6.294, -1.78], [1.259, 1.259, -1.78], [1.259, 3.777, -1.78], [3.777, 7.553, -0.89], [3.777, 2.518, -0.89], [3.777, 5.036, -0.89], [1.259, 7.553, -0.89], [1.259, 2.518, -0.89], [1.259, 5.036, -0.89], [0.0, 5.036, 0.0], [0.0, 0.0, 0.0], [0.0, 2.518, 0.0], [2.518, 5.036, 0.0], [2.518, 0.0, 0.0], [2.518, 2.518, 0.0], [0.0, 6.294, 0.89], [0.0, 1.259, 0.89], [0.0, 3.777, 0.89], [2.518, 6.294, 0.89], [2.518, 1.259, 0.89], [2.518, 3.777, 0.89], [1.259, 3.777, 1.78], [1.259, 6.294, 1.78], [1.259, 1.259, 1.78], [3.777, 3.777, 1.78], [3.777, 6.294, 1.78], [3.777, 1.259, 1.78], [1.259, 5.036, 2.67], [1.259, 7.553, 2.67], [1.259, 2.518, 2.67], [3.777, 5.036, 2.67], [3.777, 7.553, 2.67], [3.777, 2.518, 2.67], [2.518, 2.518, 3.561], [2.518, 5.036, 3.561], [2.518, 0.0, 3.561], [5.036, 2.518, 3.561], [5.036, 5.036, 3.561], [5.036, 0.0, 3.561], [2.52, 1.258, 4.441], [2.515, 6.295, 4.444], [2.518, 3.777, 4.446], [0.003, 1.259, 4.452], [5.035, 6.292, 4.453], [5.037, 3.778, 4.451], [1.277, 1.26, 5.337], [1.271, 3.777, 5.336], [1.271, 6.296, 5.339], [3.762, 6.294, 5.339], [3.763, 1.257, 5.336], [3.767, 3.779, 5.335], [3.76, 5.033, 6.225], [1.264, 7.554, 6.226], [1.269, 2.519, 6.226], [1.271, 5.035, 6.226], [3.758, 0.002, 6.224], [3.76, 2.518, 6.221], [5.027, 7.555, 7.066], [-0.004, 2.516, 7.062], [-0.002, 5.036, 7.063], [2.517, 5.036, 7.168], [2.512, 7.556, 7.166], [2.514, 2.519, 7.165], [-0.005, 3.775, 7.914], [-0.006, 1.262, 7.918], [-0.008, 6.294, 7.918], [2.512, 1.262, 8.092], [2.51, 3.776, 8.092], [2.512, 6.296, 8.093], [1.158, 1.26, 8.905], [3.864, 3.778, 8.904], [1.157, 3.776, 8.904], [3.864, 1.259, 8.907], [3.865, 6.296, 8.907], [1.157, 6.292, 8.904], [4.219, 2.519, 9.713], [4.22, 7.553, 9.718], [4.22, 5.036, 9.712], [0.803, -0.001, 9.712], [0.801, 2.52, 9.711], [0.804, 5.036, 9.715], [3.781, 2.518, 10.712], [3.784, 7.555, 10.719], [1.243, 2.52, 10.708], [1.235, 5.043, 10.718], [1.232, -0.008, 10.715], [3.78, 5.029, 10.711], [0.041, 6.416, 13.867], [2.56, 2.8, 13.868], [2.557, 5.624, 14.713], [0.043, 3.586, 14.722], [3.82, 0.834, 15.623], [1.302, 0.829, 15.624], [2.561, 3.74, 16.579], [0.042, 5.475, 16.58], [0.042, 2.704, 17.473], [2.56, 6.506, 17.471], [0.045, 7.485, 18.356], [2.56, 1.728, 18.358], [3.821, 4.606, 19.303], [1.304, 4.603, 19.304], [2.564, 7.483, 20.247], [0.045, 1.728, 20.247], [0.045, 6.505, 21.13], [2.563, 2.702, 21.133]]}, "structure_relaxed_in_r2scan": {"lattice_angstrom": [[5.035, 0.0, 0.0], [0.0, 7.553, 0.0], [-2.428, 0.393, 37.708]], "species": ["Ti", "Ti", "Ti", "Ti", "Ti", "Ti", "Sb", "Sb", "H", "H", "H", "H", "H", "H", "C", "C", "C", "C", "C", "C", "C", "C", "C", "C", "C", "C", "C", "C", "C", "C", "C", "C", "C", "C", "C", "C", "C", "C", "C", "C", "C", "C", "C", "C", "C", "C", "C", "C", "C", "C", "C", "C", "C", "C", "C", "C", "C", "C", "C", "C", "C", "C", "C", "C", "C", "C", "C", "C", "C", "C", "C", "C", "C", "C", "C", "C", "C", "C", "C", "C", "C", "C", "C", "C", "C", "C", "C", "C", "C", "C", "C", "C", "C", "C", "C", "C", "C", "C", "C", "C", "C", "C", "C", "C", "C", "C", "C", "C", "C", "C", "C", "C", "C", "C", "C", "C", "C", "C", "C", "C", "C", "C", "C", "C", "C", "C", "C", "C", "C", "C", "C", "C", "C", "C", "C", "C", "C", "C", "C", "C", "C", "C", "C", "C", "C", "C", "H", "H", "H", "H", "H", "H", "Sb", "Sb", "Ti", "Ti", "Ti", "Ti", "Ti", "Ti", "Sb", "Sb", "Ti", "Ti", "Ti", "Ti", "Ti", "Ti", "Sb", "Sb"], "cartesian_positions_angstrom": [[4.99, 5.065, -15.654], [2.473, 3.358, -15.651], [3.731, 0.436, -14.708], [1.214, 0.436, -14.707], [2.473, 5.219, -13.787], [4.991, 3.207, -13.786], [4.99, 6.018, -12.974], [2.473, 2.407, -12.968], [3.801, 1.244, -9.838], [3.796, 6.294, -9.832], [1.243, 6.29, -9.834], [3.8, 3.774, -9.838], [1.234, 1.251, -9.84], [1.237, 3.78, -9.838], [4.224, 1.253, -8.83], [0.812, 6.291, -8.829], [4.227, 3.773, -8.831], [4.223, 6.29, -8.826], [0.811, 1.257, -8.832], [0.813, 3.777, -8.83], [1.173, 5.034, -8.018], [3.865, 2.515, -8.022], [3.868, 5.028, -8.018], [3.864, -0.004, -8.018], [1.174, 2.516, -8.02], [1.166, -0.001, -8.022], [2.513, -0.006, -7.218], [2.52, 2.513, -7.216], [2.52, 5.03, -7.214], [5.035, 0.002, -7.028], [5.037, 5.038, -7.029], [0.0, 2.519, -7.028], [2.515, 6.289, -6.29], [2.52, 3.768, -6.288], [2.516, 1.255, -6.292], [-0.007, 6.297, -6.177], [5.041, 3.781, -6.177], [5.035, 1.258, -6.177], [1.275, 3.776, -5.34], [1.27, 6.292, -5.347], [3.757, 6.291, -5.34], [3.767, 3.775, -5.343], [1.272, 1.256, -5.344], [3.762, 1.262, -5.345], [1.272, 5.035, -4.452], [1.274, 2.516, -4.453], [3.764, 2.517, -4.452], [3.763, 5.033, -4.452], [1.271, -0.003, -4.454], [3.763, 7.556, -4.456], [2.518, 0.0, -3.561], [2.518, 2.518, -3.561], [2.518, 5.036, -3.561], [0.0, 0.0, -3.561], [0.0, 2.518, -3.561], [0.0, 5.036, -3.561], [2.518, 1.259, -2.67], [2.518, 3.777, -2.67], [2.518, 6.294, -2.67], [0.0, 1.259, -2.67], [0.0, 3.777, -2.67], [5.036, 6.294, -2.67], [3.777, 6.294, -1.78], [3.777, 1.259, -1.78], [3.777, 3.777, -1.78], [1.259, 6.294, -1.78], [1.259, 1.259, -1.78], [1.259, 3.777, -1.78], [3.777, 7.553, -0.89], [3.777, 2.518, -0.89], [3.777, 5.036, -0.89], [1.259, 7.553, -0.89], [1.259, 2.518, -0.89], [1.259, 5.036, -0.89], [0.0, 5.036, 0.0], [0.0, 0.0, 0.0], [0.0, 2.518, 0.0], [2.518, 5.036, 0.0], [2.518, 0.0, 0.0], [2.518, 2.518, 0.0], [0.0, 6.294, 0.89], [0.0, 1.259, 0.89], [0.0, 3.777, 0.89], [2.518, 6.294, 0.89], [2.518, 1.259, 0.89], [2.518, 3.777, 0.89], [1.259, 3.777, 1.78], [1.259, 6.294, 1.78], [1.259, 1.259, 1.78], [3.777, 3.777, 1.78], [3.777, 6.294, 1.78], [3.777, 1.259, 1.78], [1.259, 5.036, 2.67], [1.259, 7.553, 2.67], [1.259, 2.518, 2.67], [3.777, 5.036, 2.67], [3.777, 7.553, 2.67], [3.777, 2.518, 2.67], [2.518, 2.518, 3.561], [2.518, 5.036, 3.561], [2.518, 0.0, 3.561], [5.036, 2.518, 3.561], [5.036, 5.036, 3.561], [5.036, 0.0, 3.561], [2.516, 1.26, 4.445], [2.518, 6.294, 4.446], [2.516, 3.776, 4.445], [-0.001, 1.259, 4.463], [5.035, 6.297, 4.463], [5.034, 3.775, 4.463], [1.274, 1.259, 5.343], [1.274, 3.778, 5.343], [1.275, 6.292, 5.342], [3.759, 6.293, 5.341], [3.758, 1.261, 5.343], [3.758, 3.775, 5.344], [3.766, 5.035, 6.234], [1.28, 7.553, 6.233], [1.279, 2.518, 6.234], [1.277, 5.034, 6.234], [3.765, -0.001, 6.232], [3.766, 2.518, 6.235], [5.041, 7.552, 7.067], [0.004, 2.518, 7.067], [0.004, 5.034, 7.07], [2.52, 5.035, 7.185], [2.523, 7.551, 7.185], [2.522, 2.514, 7.184], [0.003, 3.776, 7.922], [0.005, 1.256, 7.918], [0.004, 6.294, 7.918], [2.522, 1.256, 8.11], [2.525, 3.775, 8.108], [2.521, 6.294, 8.108], [1.173, 1.256, 8.91], [3.87, 3.775, 8.912], [1.174, 3.775, 8.91], [3.87, 1.255, 8.91], [3.869, 6.291, 8.911], [1.175, 6.297, 8.911], [4.228, 2.516, 9.726], [4.229, 7.552, 9.725], [4.226, 5.033, 9.728], [0.817, 0.0, 9.727], [0.815, 2.516, 9.723], [0.816, 5.036, 9.726], [3.806, 2.516, 10.734], [3.806, 7.555, 10.733], [1.23, 2.516, 10.734], [1.242, 5.032, 10.734], [1.243, 0.002, 10.733], [3.808, 5.034, 10.738], [0.041, 6.412, 13.875], [2.559, 2.801, 13.873], [2.559, 5.613, 14.69], [0.042, 3.6, 14.69], [3.818, 0.83, 15.611], [1.3, 0.83, 15.611], [2.559, 3.752, 16.555], [0.041, 5.46, 16.556], [0.042, 2.703, 17.464], [2.559, 6.509, 17.463], [0.042, 7.462, 18.394], [2.559, 1.75, 18.394], [3.819, 4.608, 19.305], [1.302, 4.604, 19.306], [2.562, 7.462, 20.217], [0.044, 1.75, 20.217], [0.044, 6.509, 21.148], [2.562, 2.703, 21.148]]}}], "notes_on_the_results": {"notes": ["at hole barriers under 0.59 eV the Fermi level is inside r²SCAN's own valence band, whose holes may hold the barrier up", "the search could add or remove atoms at the chemical potentials given, as if from a reservoir, and the interface energy includes what that gained; had the two crystals been their only source, with pure elements left over, the same cells would give 1.05 J/m², or less if those elements reacted in turn"]}, "run_times": ["structure search with the learned potential PET-MAD, 2 runs (119 to 170 atoms): 847 to 1,168 s each on 16 vCPUs (AMD EPYC, Intel Xeon).", "r²SCAN relaxation in our DFT code (170 atoms): 425 s on 16 vCPUs (Intel Xeon).", "r²SCAN single point in our DFT code (170 atoms): 772 s on 16 vCPUs (Intel Xeon)."]}